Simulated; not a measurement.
{"formula": "Mg2Ni2Sn", "space_group": "C2/c", "property": "relaxed structure and formation energy", "method": {"name": "r²SCAN", "program": "dft", "known_error": "On alloys and other crystals with few anions or none in our tests, it missed measured formation enthalpies by 0.05 eV per atom and volumes by 1.5% on average. Its competing phases and elements may have used any of our builds. Put on one zero, their energies agreed within 0.13 meV per atom in nine of ten, but about one magnetic run in fifty ended in another state."}, "notes": ["A learned potential took the relaxation's first steps, and DFT finished it. No distortion of lower symmetry was looked for, except any that an order of spins or orbitals brings, so the crystal may be unstable against one.", "The values with spin–orbit coupling rest on a further run, with no atom moved. All the others leave it out.", "The hull is built from a list of measured and predicted phases of these elements, in the same method. Most of those were relaxed by a learned potential and then loosely by DFT, which in a few left the potential's cell as it was.", "In our tests the cohesive energies of 22 transition metals missed by 0.4 eV per atom on average, and a compound carries its elements' errors in proportion.", "The states at the Fermi level are averaged over about 0.1 eV.", "The formation energy is relative to hcp Mg, ferromagnetic fcc Ni and grey Sn.", "r²SCAN puts grey tin, the reference for Sn, about 0.1 eV per atom too far below white tin, the metal (against the real difference in Mehl et al., arXiv:2010.07168). So a metal's formation energy can be about 0.1 eV too high for each Sn atom, as our fit to measured intermetallics also finds, with a wide scatter. That changes its energy above the hull only where elemental Sn is a competing phase."], "values": {"formation_energy_eV_per_atom": -0.179, "energy_above_hull_meV_per_atom": 59, "cohesive_energy_eV_per_atom": 3.38, "band_gap_eV": 0.0, "states_at_fermi_level_per_eV_per_atom": 0.49, "unenhanced_sommerfeld_coefficient_mJ_per_K2_per_mol_of_atoms": 1.15, "density_g_per_cm3": 5.69, "volume_Å3_per_atom": 16.61, "magnetic_order": "none", "formation_energy_with_spin_orbit_eV_per_atom": -0.178, "band_gap_with_spin_orbit_eV": 0.0, "states_at_fermi_level_with_spin_orbit_per_eV_per_atom": 0.49, "dimensions_of_bonding": 3, "is_polar": false, "nearest_neighbours_Å": {"Ni–Ni": 2.34, "Ni–Sn": 2.49, "Mg–Ni": 2.77}, "neighbours": {"Mg": "6 Ni at 2.77 to 2.84 Å, 4 Sn at 2.99 to 3.18 Å and 3 Mg (2 at 3.20 and 1 at 3.30 Å)", "Ni": "2 Ni at 2.34 and 2.90 Å, 2 Sn at 2.49 and 2.51 Å and 6 Mg at 2.77 to 2.84 Å", "Sn": "4 Ni (2 at 2.49 and 2 at 2.51 Å) and 8 Mg at 2.99 to 3.18 Å"}, "lowest_mixture_of_other_formulas": [{"formula": "Mg3Ni2Sn", "space_group": "Fd-3m", "share_of_atoms": 0.514, "formation_energy_eV_per_atom": -0.219, "structure_is_by_analogy": true}, {"formula": "Mg2Ni3Sn2", "space_group": "R3m", "share_of_atoms": 0.4, "formation_energy_eV_per_atom": -0.277, "structure_is_from": "OQMD"}, {"formula": "MgNi2", "space_group": "P6_3/mmc", "share_of_atoms": 0.086, "formation_energy_eV_per_atom": -0.167, "structure_is_from": "the Materials Project"}], "energy_above_that_mixture_meV_per_atom": 59}, "structure": {"cell": {"a": 9.143, "b": 5.072, "c": 7.385, "beta": 104.09}, "sites": [["Mg", "8f", 0.1566, 0.1479, 0.152], ["Ni", "8f", 0.135, 0.3532, 0.4958], ["Sn", "4e", 0, 0.6702, 0.25]], "relaxed_in": "r²SCAN", "before_relaxation": {"source": "a calculated one from the Alexandria database", "space_group": "C2/c", "cell": {"a": 9.248, "b": 5.121, "c": 7.44, "beta": 104.6}, "sites": [["Mg", "8f", 0.1571, 0.1481, 0.1522], ["Ni", "8f", 0.1342, 0.3529, 0.4951], ["Sn", "4e", 0, 0.6758, 0.25]]}}, "notes_on_the_results": {"notes": ["Another structure of this formula, one from Alexandria in space group Immm, lies 6 meV per atom below the crystal. That structure has a formation energy of −0.185 eV per atom and 16.6 Å³ per atom, and is listed with 5 atoms in its primitive cell. On its own mesh of k-points, that structure's gap is zero in r²SCAN.", "No lower state came from starting with parallel or opposed spins."]}, "run_times": {"relaxation_and_ground_state": ["The learned potential PET-OMat, first guess at the structure, which DFT may not use (10 atoms): 9 s on 4 vCPUs (Intel Xeon).", "r²SCAN single point, 2 runs (10 atoms): 11 s (200 k-points, light settings) and 13 s (72 k-points, spin-polarised) on 4 vCPUs (AMD EPYC).", "r²SCAN single point, 9 runs: from 7 s (10 atoms, 200 k-points, spin-polarised, light settings) to 15 s (20 atoms, 100 k-points, spin-polarised, light settings) on 16 vCPUs, summing to 89 s.", "r²SCAN relaxation (10 atoms, 240 k-points, 5 steps): 14 s on 16 vCPUs (AMD EPYC).", "r²SCAN single point with band energies (10 atoms, 300 k-points, bands at 369 k-points): 16 s on 16 vCPUs (AMD EPYC).", "r²SCAN single point with density of states (10 atoms, 135 k-points, 1,080-point k-mesh for the density of states): 21 s on 16 vCPUs (Intel Xeon).", "r²SCAN+SOC single point with density of states (10 atoms, 135 k-points, 1,080-point k-mesh for the density of states): 71 s on 16 vCPUs (Intel Xeon).", "Together these used 58 vCPU-minutes."]}}